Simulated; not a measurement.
{"formula": "GdCo2Si2", "space_group": "I4/mmm", "property": "surface energy and work function", "of": {"face": "(1 0 3)", "termination": "Co, with Si at 0.35 Å beneath it as cut"}, "method": {"name": "r²SCAN on a slab", "program": "dft", "known_error": "In our r²SCAN tests on four faces of Fe and Ni, work functions were 0.25 to 1.0 eV too low, and Fe's mean surface energy matched measurement; other magnets' are untested."}, "notes": ["The slab was started in the crystal's magnetic order, and no other was tried at the face.", "The surface stress is rough: in our test on one face of a metal, it went from 0.8 to 1.9 N/m with the mesh and the thickness.", "The moments are sizes, for each element's outermost atoms, however deep those lie. Each is within a sphere whose radius is about 0.4 of its atom's shortest bond, so a change in that bond at the face changes the value by that alone.", "The slab is bare and stoichiometric. A learned potential (PET-OMat, with Tb for Gd) chose its cut and starting positions, from which r²SCAN relaxed it. A reconstruction may have been missed, and no other thickness was tried.", "The remaining notes are on the crystal's structure and ground state.", "r²SCAN can choose the wrong magnetic order in a metal."], "structure": {"cell": {"a": 3.863, "c": 9.795}, "sites": [["Gd", "2a", 0, 0, 0], ["Co", "4d", 0, 0.5, 0.25], ["Si", "4e", 0, 0, 0.3696]], "relaxed_in": "r²SCAN", "starting_structure": "a calculated one from the Materials Project", "slab": {"atoms": 50, "thickness_A": 12.5, "surface_cell": {"a": 3.86, "b": 15.18, "gamma": 90.0}}}, "values": {"surface_energy_J_per_m2": 1.74, "work_function_eV": 3.99, "tensile_surface_stress_averaged_over_directions_N_per_m": -0.4, "outer_atoms_move_out_from_slab_middle_A": {"Co": -0.18}, "moment_within_spheres_of_topmost_atoms_μB": {"Gd": 7.1}, "their_moment_within_spheres_in_the_crystal_μB": {"Gd": 7.11}}, "ground_state": {"method": "r²SCAN", "program": "dft", "energy_above_hull_meV_per_atom": 0, "magnetic_order": "antiferromagnetic"}, "notes_on_the_results": {"notes": ["The cut breaks 20.5 Gd–Co (3.12 Å), 13.6 Gd–Si (3.02 Å), 6.8 Co–Co (2.73 Å), 6.8 Co–Si (2.26 Å) and 3.4 Si–Si (2.55 Å) bonds per nm², for the two new faces together."]}, "run_times": {"this_property": ["The learned potential PET-OMat, first guess at the structure, which DFT may not use (10 atoms): 7 s on 4 vCPUs (Intel Xeon).", "The learned potential PET-OMat, screening and relaxations of candidate slabs, 3 runs (at most 96 atoms): from 34 s (1 face) to 92 s (13 faces) on 16 vCPUs, summing to 3.0 min.", "r²SCAN relaxation in a fixed cell (20 atoms, 100 k-points, spin-polarised, cell with vacuum, 5 steps): 4.7 min on 4 vCPUs (Intel Xeon Platinum 8124M).", "r²SCAN relaxation in a fixed cell (40 atoms, 50 k-points, spin-polarised, cell with vacuum, 4 steps): 8 s on one H100 GPU.", "r²SCAN relaxation in a fixed cell, 3 runs (spin-polarised, cell with vacuum): from 2.6 min (30 atoms, 40 k-points, 6 steps) to 4.0 min (50 atoms, 30 k-points, 6 steps) on 16 vCPUs (AMD EPYC), summing to 9.6 min.", "r²SCAN single point, 5 runs (spin-polarised): from 79 s (10 atoms, 1,372 k-points) to 9.0 min (40 atoms, 98 k-points, cell with vacuum) on 4 vCPUs, summing to 23 min.", "r²SCAN single point, 4 runs (spin-polarised): from 45 s (10 atoms, 1,596 k-points) to 2.5 min (30 atoms, 84 k-points, cell with vacuum) on 16 vCPUs (AMD EPYC), summing to 6.2 min.", "Together these used 6.9 vCPU-hours and 8 s of an H100.", "These runs were for 5 cuts of its faces together."]}}